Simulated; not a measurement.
{"property": "binding of a point defect to a dislocation", "host": "Ge", "host_structure": "diamond-cubic", "dislocation": "90° Shockley partial", "burgers_vector": "1/6⟨112⟩, 2.32 Å long", "line": "⟨110⟩", "glide_plane": "{111}", "form": "glide set, with the single-period reconstruction, which in r²SCAN lies 0.05 eV/Å above the lowest form found", "defect": "S in place of Ge", "series": ["Substitutes for Ge, and its vacancy, at the 90° Shockley partial (single period) in Ge, by defect", "S in place of Ge at the dislocations of Ge, by dislocation", "Substitutional S at the 90° Shockley partial (single period) in diamond-cubic elements, by host"], "definition": "The defect's energy in the perfect crystal less that at its best place found at the core, each over the same cell without it, so that a positive value means attraction. The defect is defined by the atoms added and removed, and may take any shape. The main value has the Fermi level at the middle of each method's own gap, and on each side the charge that HSE06 makes stable there, among those found. The cores' own bands keep their filling.", "cell": "A periodic cell of 576 atoms, 16.1 Å long along the line, has two straight dislocations of opposite sign, joined by a ribbon of intrinsic stacking fault. Each lies 20 Å from the nearest other, and the cell was strained to cancel its mean stress, except along the line. One dislocation takes the defect.", "method": "Plane-wave PAW DFT in our DFT code, at 0 K, with no vibrations or spin–orbit coupling. Every run has a cutoff of 330 eV (the middle of its fade, and below the program's default for many elements), with our DFT code's larger frozen core for Ge, and Gaussian smearing of 0.01 eV. r²SCAN relaxed the structures, at its own lattice. The values in HSE06 and a dielectric-dependent r²SCAN hybrid (5.6% exact exchange, which is 1/ε∞ in r²SCAN) are single points on those. Each supercell's energy follows our DFT code's search for lower electronic states, magnetic ones included. The reference is a perfect supercell of 576 atoms with the same length along the line. Forces are under 0.02 eV/Å, at the k-point (¼, ¼, ¼). Charged cells have Kumagai and Oba's correction, with r²SCAN's static permittivity (a mean of 17.7), and the two cells are aligned by the potential at the atoms farthest from the cores. A charge counts only where our own test finds its carriers bound to the defect, and not spread through the cell or along a core. A carrier that only a hybrid's own relaxation would trap is missed.", "search": "At the core the learned potential PET-MAD made 66 relaxations, from unlike sites and from random leaps. At each charge of the main search another learned potential relaxed 46 starts. DFT relaxed 15 structures: the lowest of those and some sites picked for their strain or bonding, and at other charges its own lowest. The perfect crystal was searched likewise, with 11 in DFT.", "known_errors": "This kind of calculation missed its small check against measurements. In Si, r²SCAN binds neutral O 44% and neutral B 90% more strongly than measured, and neutral Au 53% more weakly, though measurements average over sites. A weaker check of sites, mostly against images of nitride alloys, passed with 9 of 10: in eight cases in GaN, AlN and diamond (four from one experiment) r²SCAN puts the solute on the observed side of the core, as its size alone would, and in GaN it picks the dislocation that gathers more Al, but not the one that gathers more Mg. Binding energies in other hosts, and the charge levels, are unchecked. In 15 repeats, a cell with 1.8 times the atoms changed r²SCAN's binding by 0.025 eV (3%) on average, and by up to 0.08 eV (20%) for a charged dopant in GaAs. In 5, a longer line changed it by 0.016 eV (1%) on average. In 29 random cases, two searches from different seeds, one twice as wide and neither with exchanges of atoms, gave main values within 0.05 eV in 25. For a vacancy and an interstitial in SiC they differed by 0.6 and 0.7 eV (19 and 66%). In 6 cases the energy at some charge differed by over 0.1 eV, so the other charges and the levels are less sure. On 67 bindings in 14 semiconductors, r²SCAN in VASP differed by 0.024 eV (2%) on average, and at most by 0.18 eV (43%), for Cu in InP. That leaves out five in which VASP ended in another spin state, and those in which it gave no value. In 58 tests of r²SCAN, PBEsol and RPBE on small cells, these settings gave forces within 0.5% of those at 600 eV with the default cores.", "doubts": ["Some of these results are doubtful; see the notes after them."], "charge": {"at_the_core": 0, "in_the_perfect_crystal": 1}, "binding_energy_eV": {"r²SCAN": 1.7, "HSE06": 1.75, "dielectric-dependent r²SCAN hybrid": 1.73}, "agreement": "All find attraction. They span 0.05 eV, or 3% of their mean size.", "by_charge": {"+2": {"r²SCAN at the core": "leaves holes in a band", "r²SCAN in the perfect crystal": "4 Ge at 2.53 Å, 0.0 μB"}, "+1": {"r²SCAN at the core": "3 Ge at 2.37–2.43 Å, 1.0 μB, and metastable, as freeing carriers to a band gains 0.60 eV", "r²SCAN in the perfect crystal": "4 Ge at 2.54–2.56 Å, 1.0 μB"}, "0": {"r²SCAN at the core": "3 Ge at 2.39–2.43 Å, 0.0 μB", "r²SCAN in the perfect crystal": "3 Ge at 2.39 Å, 0.0 μB", "binding_eV": {"r²SCAN": 1.83, "HSE06": 1.8}}, "−1": {"r²SCAN at the core": "not calculated", "r²SCAN in the perfect crystal": "leaves electrons in a band"}, "−2": {"r²SCAN at the core": "not calculated", "r²SCAN in the perfect crystal": "3 Ge at 2.27–2.76 Å, 0.0 μB, and metastable, as freeing carriers to a band gains 0.75 eV"}}, "charge_levels": {"about": "Transitions between the charges that count, in eV above the perfect crystal's valence edge, so with no shallow, hydrogen-like ones. HSE06 has only the charges that r²SCAN makes stable, or nearly so, in or near its gap, at the core or in the crystal. The core's are given only within the window in which the clean core stays neutral, as judged by the clean array's bands and by opening a bond to trap two carriers.", "r²SCAN": {"crystal's_gap": 0.34, "in_the_perfect_crystal": {"+2/+1": 0.09, "+1/0": 0.31}, "window": [0.02, 0.25], "at_the_core": "none found", "binding_eV_with_the_Fermi_level_at_the_window's_ends": [1.48, 1.78]}, "HSE06": {"crystal's_gap": 0.77, "in_the_perfect_crystal": {"+2/+1": 0.33, "+1/0": 0.44}, "window": [0.04, 0.61], "at_the_core": "none found", "binding_eV_with_the_Fermi_level_at_the_window's_ends": [1.12, 1.8]}}, "by_place": {"about": "r²SCAN's binding at each unlike place that it relaxed, with the charge 0 there and in the perfect crystal.", "columns": ["x from the core's middle (Å)", "y", "the clean site's volume (% over the crystal's)", "nearest atoms", "binding (eV)"], "rows": [[-1.3, -0.8, 0.8, "3 Ge at 2.39–2.43 Å", 1.83], [-1.3, -0.8, 0.8, "3 Ge at 2.31–2.63 Å", 1.8], [1.7, -0.8, -0.6, "3 Ge at 2.29–2.64 Å", 1.55], [2.8, 0.3, 1.3, "3 Ge at 2.35–2.51 Å", 1.41], [-2.4, 0.3, 1.7, "3 Ge at 2.36–2.51 Å", 1.34], [4.5, -0.8, 0.2, "3 Ge at 2.37–2.42 Å", 1.17], [-0.4, -4.0, -6.1, "4 Ge at 2.42–2.59 Å", 0.8], [1.4, 3.7, 7.0, "3 Ge at 2.39–2.45 Å", 0.51], [10.1, 9.4, 0.1, "4 Ge at 2.51–2.59 Å", 0.08, "between the dislocations"]]}, "structures_in_r²SCAN": {"about": "Of the main states. Atoms are given in Å from the guest, with z along the line, and at the core y normal to {111}. The crystal's nearest neighbours are 2.46 Å apart. A Löwdin charge depends on its basis, and suits only a comparison of the two places.", "clean_core": {"period_ang": 4.02, "in_8.03_ang_of_line": {"rings_of_3_4_5_or_7_atoms": {"5": 2, "7": 6}, "atoms_without_their_four_usual_neighbours": {}}, "shortest_and_longest_bonds_ang": {"Ge–Ge": [2.4, 2.56]}, "least_and_greatest_bond_angle_deg": [96, 134]}, "at_the_core": {"ang_from_the_core's_middle": 1.5, "side": "the extra half-plane's (compressed)", "clean_site's_Voronoi_volume_percent_over_the_crystal's": 0.8, "clean_site's_neighbours": {"Ge": 4}, "electron's_potential_energy_at_the_clean_site_over_the_far_atoms'_eV": 0.04, "nearest_atoms": "3 Ge at 2.39–2.43 Å", "ang_off_its_site": 0.47, "host_atoms_that_moved_over_0.3_bonds": 0, "Lowdin_charge_e": -0.12, "moment_added_to_the_cell_muB": 0.0, "atoms": ["S 0.00 0.00 0.00", "Ge -0.18 -2.38 0.08", "Ge -1.01 0.95 1.95", "Ge -0.85 0.95 -2.07", "Ge 2.64 0.10 -1.87", "Ge 2.64 0.05 2.56", "Ge 3.55 0.92 0.32", "Ge 0.32 -0.01 3.73", "Ge -3.24 0.22 -1.96", "Ge 0.96 -3.19 -1.92", "Ge -0.37 3.41 -1.86", "Ge -3.34 0.21 2.02", "Ge 0.93 -3.23 2.11", "Ge -2.50 -3.09 0.09", "Ge -0.40 3.41 2.07", "Ge 0.55 0.03 -3.99", "Ge 3.19 -2.29 -1.81"]}, "in_the_perfect_crystal": {"nearest_atoms": "4 Ge at 2.54–2.56 Å", "ang_off_its_site": 0.01, "host_atoms_that_moved_over_0.3_bonds": 0, "Lowdin_charge_e": -0.09, "moment_added_to_the_cell_muB": 1.0, "guest's_Hirshfeld_moment_muB": 0.06, "charge_correction_eV": 0.05, "atoms": ["S 0.00 0.00 0.00", "Ge -2.39 -0.85 0.00", "Ge 1.20 -0.85 -2.07", "Ge 0.00 2.54 0.00", "Ge 1.21 -0.85 2.09", "Ge -0.02 0.02 -4.02", "Ge 1.15 -3.30 -1.99", "Ge 3.50 0.02 -1.99", "Ge -3.47 0.01 2.03", "Ge -3.48 0.02 -2.03", "Ge -2.30 -3.30 0.00", "Ge -1.17 3.28 -2.03", "Ge -1.17 3.27 2.03", "Ge 2.35 3.27 0.00", "Ge 1.16 -3.30 2.00", "Ge -0.02 0.01 4.03", "Ge 3.50 0.01 2.00"]}}, "notes_on_the_results": {"doubts": ["With the guest replaced by Ge again, the dislocation relaxed up to 0.39 eV below the clean cell in r²SCAN. In every method such a fall is taken off the binding of each state whose core has changed in that way, which the main one's hasn't. A state that is only about halfway there is unsure by the whole fall, and a level includes any difference between its two charges' falls.", "Our DFT code warned of gap_may_close in HSE06 and the dielectric-dependent r²SCAN hybrid."]}, "run_times": ["r²SCAN relaxation of the host alone in the dipole's cell, with a search for lower electronic states, in our DFT code (576 atoms): 386 s on 32 vCPUs (AMD EPYC).", "a search of a defect's sites and shapes, with the learned potential PET-MAD, 2 runs (576 atoms): 204 to 263 s each on 16 vCPUs (AMD EPYC).", "r²SCAN relaxation of the defect in the dipole's cell, with a search for lower electronic states, in our DFT code, 15 runs (576 atoms): 31 to 106 s each on one H100.", "relaxations with a learned potential, and not DFT, 9 runs (576 atoms): 3 to 12 s each on one shared H100.", "r²SCAN relaxation of the host after the guest has left, in the dipole's cell, with a search for lower electronic states, in our DFT code, 3 runs (576 atoms): 28 to 34 s each on one H100.", "HSE06 single point of the defect in the dipole's cell, with a search for lower electronic states, in our DFT code (576 atoms): 52 s on one H100.", "HSE06 single point of the host alone in the dipole's cell, with a search for lower electronic states, in our DFT code (576 atoms): 48 s on one H200.", "r²SCAN relaxation of carriers that the clean core traps, in the dipole's cell, with a search for lower electronic states, in our DFT code, 2 runs (576 atoms): 402 to 1,248 s each on 32 vCPUs (AMD EPYC).", "dielectric-dependent r²SCAN hybrid single point of the defect in the dipole's cell, with a search for lower electronic states, in our DFT code (576 atoms): 66 s on one H100.", "dielectric-dependent r²SCAN hybrid single point of the host alone in the dipole's cell, with a search for lower electronic states, in our DFT code (576 atoms): 57 s on one H200.", "r²SCAN relaxation of the host alone in the perfect supercell, with a search for lower electronic states, in our DFT code (576 atoms): 359 s on 32 vCPUs (AMD EPYC).", "r²SCAN relaxation of the defect in the perfect supercell, with a search for lower electronic states, in our DFT code, 11 runs (576 atoms): 28 to 115 s each on one H100.", "HSE06 single point of the defect in the perfect supercell, with a search for lower electronic states, in our DFT code, 4 runs (576 atoms): 50 to 55 s each on one H100.", "HSE06 single point of the host alone in the perfect supercell, with a search for lower electronic states, in our DFT code (576 atoms): 46 s on one H200.", "dielectric-dependent r²SCAN hybrid single point of the defect in the perfect supercell, with a search for lower electronic states, in our DFT code (576 atoms): 62 s on one H100.", "dielectric-dependent r²SCAN hybrid single point of the host alone in the perfect supercell, with a search for lower electronic states, in our DFT code (576 atoms): 62 s on one H200."]}